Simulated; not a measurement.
{"formula": "CdC2O4·3H2O", "space_group": "P-1", "property": "spin–orbit splittings at the band edges", "method": {"name": "r²SCAN with spin–orbit coupling", "program": "dft", "known_error": "In our tests on 11 semiconductors with no atom heavier than tellurium, r²SCAN's split-off energies were typically 5% under the measured ones (in Carrier and Wei, arXiv:cond-mat/0403409), while its gaps are usually too narrow, and its spin splittings have had only one test against measurement (Sakano et al., arXiv:1205.3005)."}, "notes": ["The bands, and so the gap, were made self-consistent with spin–orbit coupling, with no atom moved.", "The crystal has an inversion, which with time reversal keeps every level twofold, so no band's spins are split.", "Coordinates of k are in the reciprocal axes of the conventional cell.", "The remaining notes are on the crystal's structure and ground state.", "The gap in r²SCAN+rVV10 is typically 20 to 30% too narrow, by our tests."], "values": {"r²SCAN_gap_without_the_coupling_eV": 4.06, "r²SCAN_gap_with_the_coupling_eV": 4.06, "valence_top_at": "near k = (−0.16, 0.2, 0.4)", "conduction_bottom_at": "near k = (0.12, 0.42, 0.25)", "valence_spin_splitting_meV": 0, "valence_spin_splitting_coefficient_α_eV_Å": 0, "conduction_spin_splitting_meV": 0, "conduction_spin_splitting_coefficient_α_eV_Å": 0}, "structure": {"cell": {"a": 5.98, "b": 6.501, "c": 8.352, "alpha": 74.54, "beta": 73.57, "gamma": 80.73}, "sites": [["Cd", "2i", 0.0497, 0.2978, 0.2049], ["H", "2i", 0.0379, 0.8887, 0.1444], ["H", "2i", 0.2405, 0.0094, 0.5678], ["H", "2i", 0.2815, 0.9023, 0.1683], ["H", "2i", 0.388, 0.7619, 0.4148], ["H", "2i", 0.3968, 0.8386, 0.6808], ["H", "2i", 0.3986, 0.304, 0.7219], ["C", "2i", 0.0593, 0.3961, 0.5486], ["C", "2i", 0.4325, 0.584, 0.9414], ["O", "2i", 0.0875, 0.3937, 0.6928], ["O", "2i", 0.1183, 0.2424, 0.4771], ["O", "2i", 0.1581, 0.9867, 0.1135], ["O", "2i", 0.2214, 0.5566, 0.9622], ["O", "2i", 0.2867, 0.8551, 0.6087], ["O", "2i", 0.4318, 0.7232, 0.3034], ["O", "2i", 0.459, 0.2673, 0.1641]], "relaxed_in": "r²SCAN+rVV10", "starting_structure": "a calculated one from the Materials Project"}, "ground_state": {"method": "r²SCAN+rVV10", "program": "dft", "energy_above_hull_meV_per_atom": 37, "magnetic_order": "none"}, "notes_on_the_results": {"notes": ["Without the coupling, neither edge is a threefold level that lies clear of the other bands, so no split-off energy is given.", "The remaining notes are on the crystal's structure and ground state.", "The crystal's relaxation began in space group P1 with 32 atoms in the primitive cell, and ended within 0.03 Å of the higher symmetry of space group P-1."]}, "run_times": {"this_property": ["r²SCAN single point, 2 runs (32 atoms): 7 s (40 k-points) and 16 s (140 k-points) on 16 vCPUs.", "r²SCAN single point with band energies, 3 runs (32 atoms, 40 k-points): from 9 s (bands at 15 k-points) to 18 s (bands at 145 k-points) on 16 vCPUs, summing to 44 s.", "r²SCAN+SOC single point with band energies (32 atoms, 40 k-points, with a search for the band edges over many further k-points): 22 s on 16 vCPUs (AMD EPYC).", "Together these used 24 vCPU-minutes."]}}